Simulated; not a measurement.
{"formula": "CsVIO6", "space_group": "P312", "property": "magnetic ground state among collinear orders", "method": {"name": "r²SCAN", "program": "dft", "known_error": "On insulators without a U in our tests, it told rightly whether a magnet has a net moment or is an antiferromagnet in 124 of 135, missed measured ordered moments by 0.4 μB on average, and gave an order to 9 of 22 that really have none. Its competing phases and elements may have used any of our builds. Put on one zero, their energies agreed within 0.13 meV per atom in nine of ten, but about one magnetic run in fifty ended in another state."}, "notes": ["The moments are spins alone, and a site's is that within a sphere whose radius is about 0.4 of its atom's shortest bond.", "The values with spin–orbit coupling rest on a further run, with no atom moved and the spins started along c. All the others leave it out."], "caution": "Some of these results are doubtful; see the notes after them.", "values": {"magnetic_order": "antiferromagnetic", "kind_of_order_is_decided_in_this_method": false, "net_moment_μB_per_formula_unit": 0.0, "site_moments_μB": {"V": [0.7, -0.7]}, "with_spin_orbit": {"sizes_of_spin_moments_μB": {"V": 0.7}}, "without_it_on_the_same_k_points": {"sizes_of_spin_moments_μB": {"V": 0.7}}, "list_of_orders": [{"order": "spins opposed in 2/3 of the V–V pairs at 5.15 Å and half at 6.75 Å", "energy_meV_per_magnetic_atom": -24}, {"order": "the ground state's order (spins opposed in 2/3 of the V–V pairs at 5.15 Å and all at 6.75 Å)", "energy_meV_per_magnetic_atom": -24}, {"order": "spins opposed in 2/3 of the V–V pairs at 5.15 Å and none at 6.75 Å", "energy_meV_per_magnetic_atom": -24}, {"order": "spins opposed in none of the V–V pairs at 5.15 Å and all at 6.75 Å", "energy_meV_per_magnetic_atom": 0.0}, {"order": "parallel spins", "energy_meV_per_magnetic_atom": 0}]}, "structure": {"cell": {"a": 5.156, "c": 6.744}, "sites": [["Cs", "1a", 0, 0, 0], ["V", "1d", "1/3", "2/3", 0.5], ["I", "1f", "2/3", "1/3", 0.5], ["O", "6l", 0.4031, 0.0031, 0.6619]], "relaxed_in": "r²SCAN", "starting_structure": "a calculated one from the Alexandria database"}, "ground_state": {"method": "r²SCAN", "program": "dft", "energy_above_hull_meV_per_atom": 100}, "notes_on_the_results": {"notes": ["By their coarse meshes of k-points, the list's energies can be several meV off.", "The magnetic order is undecided, since the states that were compared may fill their orbitals differently. The values are for the one that ends lowest. Spins are opposed in 2/3 of the V–V pairs at 5.16 Å and in all at 6.74 Å. The spins form alternating (101) layers, 3.7 Å apart.", "This is the lowest state found from six collinear starts. The list's distances and energies, per V, are from rougher runs with fewer k-points, on the structure relaxed from parallel spins. With the two compared states relaxed and with the full k-points, this state lies 26 meV per V below parallel spins. The order that is lowest in the list has no final run to set against this one, so the pattern of the opposed spins is in doubt. The list leaves out the state without moments, which lies at +276.", "This order drops a symmetry axis through the V ions, whose partly filled d level can then take a filling of its orbitals that parallel spins may have missed. So its difference from parallel spins may not be a coupling of the spins, and the order is in doubt.", "Without a U, the gap in r²SCAN of a compound with moments on an open d shell can be several times too narrow."]}}